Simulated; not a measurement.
{"formula": "AlSn4S6", "space_group": "Cc", "property": "Bader charges", "method": {"name": "r²SCAN+rVV10, with Bader's analysis of the density", "program": "our DFT code", "known_error": "In our tests on over 100 crystals, our DFT code's and VASP's mean charges of an element differed by 0.01 e in the median, and by about 0.3 e at most, in perchlorates, where our DFT code's match a calculation with all the electrons."}, "notes": ["Sites are numbered by element in the order of the structure's list, and are given only where an element's atoms differ by 0.05 e or more.", "A Bader charge is not an oxidation state: in a salt it's usually smaller, and in an alloy it also counts how the atoms share the space.", "Our own script averages the atoms' charges, and gives any maximum of the density on a bond between two like atoms of a non-metal or metalloid to those atoms.", "Electrons between the atoms, as in an electride, count as an atom's unless the density has a maximum there.", "The values leave out spin–orbit coupling."], "caution": "The crystal's structure or ground state is in some doubt; see the notes after the results.", "values": {"mean_charges_e": {"Al": 2.34, "Sn": 1.11, "S": -1.13}, "charges_of_unlike_sites_e": {"Sn1": 1.28, "Sn2": 1.03, "Sn3": 1.05, "Sn4": 1.07, "S1": -1.19, "S2": -1.21, "S3": -1.24, "S4": -0.94, "S5": -1.23, "S6": -0.96}, "mean_basin_volumes_Å3": {"Al": 5.1, "Sn": 25.1, "S": 30.5}}, "structure": {"cell": {"a": 14.893, "b": 6.868, "c": 12.784, "beta": 118.06}, "sites": [["Al", "4a", 0, 0.2193, 0], ["Sn", "4a", 0.0787, 0.31, 0.5854], ["Sn", "4a", 0.2552, 0.3753, 0.9767], ["Sn", "4a", 0.2822, 0.1278, 0.2496], ["Sn", "4a", 0.4506, 0.3611, 0.7417], ["S", "4a", -0.0036, 0.4821, 0.8932], ["S", "4a", 0.0836, 0.0153, 0.4567], ["S", "4a", 0.0902, 0.2815, 0.1953], ["S", "4a", 0.2451, 0.2241, 0.7879], ["S", "4a", 0.3332, 0.29, 0.4527], ["S", "4a", 0.4426, 0.2854, 0.135]], "relaxed_in": "r²SCAN+rVV10", "starting_structure": "a calculated one from the Alexandria database"}, "ground_state": {"method": "r²SCAN+rVV10", "program": "our DFT code", "energy_above_hull_meV_per_atom": 138, "magnetic_order": "ferromagnetic", "kind_of_order_is_decided_in_this_method": false}, "notes_on_the_results": {"notes": ["The remaining notes are on the crystal's structure and ground state.", "The crystal's relaxation moved far from the starting structure.", "The magnetic order is undecided, since a rougher run with opposed spins, which are slight within the atomic spheres, ended near or below parallel spins and wasn't followed up. DFT often gives a metal weak moments that the real one lacks, so this one's may not be real.", "The ground state's bands, in r²SCAN+rVV10, touch or overlap only slightly, and that functional can close a real gap."]}, "run_times": {"this_property": ["Our DFT code, r²SCAN+rVV10 single point with Bader charges (22 atoms, 192 k-points, spin-polarised): 2.9 min on 16 vCPUs (AMD EPYC)."]}}